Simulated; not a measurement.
{"formula": "Pa4CmO10", "space_group": "R-3m", "property": "band gap", "method": {"name": "HSE06, without phonons or spin–orbit coupling", "program": "dft", "known_error": "In our tests HSE06 left no gap in two magnets that are measured to have one of about 1 eV or more."}, "notes": ["The calculation keeps the crystal's symmetry, so it could miss a gap that needs orbitals or charges to order, or atoms to pair.", "The remaining notes are on the crystal's structure and ground state.", "Nearly all the compounds of Cm from which the hull is built are copies of like elements' compounds, so a missing competing phase is likelier than usual.", "Few compounds of Pa have been made, so a missing competing phase is likelier than usual.", "A partly filled 5f shell has several states in r²SCAN, and a calculation can end in one that is up to 0.1 eV per atom above the lowest, with another gap and another ranking of the magnetic orders.", "r²SCAN can give a metal moments that are too large, or that the real one lacks, and can choose the wrong order."], "caution": "The crystal's structure or ground state is in some doubt; see the notes after the results.", "values": {"band_gap_eV": 0.0}, "structure": {"cell": {"a": 3.865, "c": 47.259}, "sites": [["Pa", "6c", 0, 0, 0.1999], ["Pa", "6c", 0, 0, 0.3996], ["Cm", "3a", 0, 0, 0], ["O", "6c", 0, 0, 0.0531], ["O", "6c", 0, 0, 0.1499], ["O", "6c", 0, 0, 0.2494], ["O", "6c", 0, 0, 0.3534], ["O", "6c", 0, 0, 0.4496]], "relaxed_in": "r²SCAN", "starting_structure": "a guess, made by putting other elements into another crystal's structure, with its cell estimated from like compounds, by learned potentials and a fit to DFT's volumes"}, "ground_state": {"method": "r²SCAN", "program": "dft", "energy_above_hull_meV_per_atom": 16, "band_gap_eV": 0.0, "band_gap_with_spin_orbit_eV": 0.0, "magnetic_order": "antiferromagnetic", "kind_of_order_is_decided_in_this_method": false}, "notes_on_the_results": {"notes": ["The remaining notes are on the crystal's structure and ground state.", "The crystal lies 16 meV per atom above another structure of this formula, one built by analogy in space group I4/m.", "The ground state's moments on protactinium are the spins alone, without the orbital moments that spin–orbit coupling brings. The real moments on protactinium, and their order, may be quite different, or they may vanish.", "The magnetic order is undecided, since the lowest states are too close to rank with confidence.", "r²SCAN puts the filled 5f levels of protactinium too high and the empty ones too low, which can close a gap. Such salts are usually insulators, so the real crystal may well have a gap.", "Spin–orbit coupling takes the ground state's density of states at the Fermi level from 0.40 to 0.61 per eV per atom. So large a change may come from a sharp peak, and is then unreliable."]}, "run_times": {"this_property": ["HSE06 single point with band energies (30 atoms, 49 k-points, bands at 7 k-points, spin-polarised): 26 min on 32 vCPUs (Intel Xeon).", "PBEsol+U single point, 4 runs (30 atoms, 16 k-points, spin-polarised): 52 s to 25 min each on 4 vCPUs (Intel Xeon), summing to 27 min.", "PBEsol+U single point, 3 runs (30 atoms, 16 k-points, spin-polarised): 5.8 to 10 min each on 16 vCPUs, summing to 26 min.", "PBEsol+U search for the lowest filling of the orbitals (30 atoms, 16 k-points, spin-polarised, light settings): 22 min on 4 vCPUs (Intel Xeon).", "PBEsol+U single point, with its SCF unconverged, 2 runs (30 atoms, 16 k-points, spin-polarised): 22 min each on 4 vCPUs (Intel Xeon).", "PBEsol+U single point, with its SCF unconverged, 2 runs (30 atoms, 16 k-points, spin-polarised): 8.4 to 9.4 min each on 16 vCPUs (AMD EPYC).", "HSE06 single point with band energies, with its SCF unconverged, 2 runs (30 atoms, 49 k-points, bands at 7 k-points, spin-polarised): 5.0 to 13 min each on 32 vCPUs.", "Together these used 42 vCPU-hours."]}}